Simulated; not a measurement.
{"formula": "Fr3CaMn2F9", "space_group": "P-3m1", "property": "magnetic ground state among collinear orders", "method": {"name": "r²SCAN+U (U = 1.7 eV on Mn)", "program": "dft", "known_error": "On oxides and halides with a U in our tests, it told rightly whether a magnet has a net moment or is an antiferromagnet in 158 of 184, missed measured ordered moments by 0.3 μB on average, and gave an order to 10 of 11 that really have none."}, "notes": ["The moments are spins alone, and a site's is that within a sphere whose radius is about 0.4 of its atom's shortest bond.", "The values with spin–orbit coupling rest on a further run, with no atom moved and the spins started along c. All the others leave it out.", "Nearly all the compounds of Fr from which the hull is built are copies of like elements' compounds, so a missing competing phase is likelier than usual.", "In our tests on five chlorides and bromides, the gap in r²SCAN with a U was up to 1.5 eV too narrow. We have tested no fluoride, whose gap may be several eV too narrow."], "caution": "Some of these results are doubtful; see the notes after them.", "structure": {"cell": {"a": 6.276, "c": 7.687}, "sites": [["Fr", "1a", 0, 0, 0], ["Fr", "2d", "1/3", "2/3", 0.3305], ["Ca", "1b", 0, 0, 0.5], ["Mn", "2d", "1/3", "2/3", 0.8375], ["F", "3e", 0.5, 0, 0], ["F", "6i", 0.1721, 0.8279, 0.6732]], "relaxed_in": "r²SCAN+U (U = 1.7 eV on Mn)", "starting_structure": "a guess, made by putting other elements into another crystal's structure, with its cell estimated from like compounds, by learned potentials and a fit to DFT's volumes"}, "values": {"magnetic_order": "antiferromagnetic", "kind_of_order_is_decided_in_this_method": true, "net_moment_μB_per_formula_unit": 0.0, "site_moments_μB": {"Mn": [4.31, -4.31]}, "with_spin_orbit": {"sizes_of_spin_moments_μB": {"Mn": 4.31}}, "without_it_on_the_same_k_points": {"sizes_of_spin_moments_μB": {"Mn": 4.31}}, "list_of_orders": [{"order": "the ground state's order (spins opposed in all of the Mn–Mn pairs at 4.40 Å and all at 6.33 Å)", "energy_meV_per_magnetic_atom": -8.4}, {"order": "spins opposed in all of the Mn–Mn pairs at 4.40 Å and none at 6.33 Å", "energy_meV_per_magnetic_atom": -8.3}, {"order": "spins opposed in 2/3 of the Mn–Mn pairs at 4.40 Å and 1/3 at 6.33 Å", "energy_meV_per_magnetic_atom": -5.7}, {"order": "spins opposed in 2/3 of the Mn–Mn pairs at 4.40 Å and 2/3 at 6.33 Å", "energy_meV_per_magnetic_atom": -5.7}, {"order": "parallel spins", "energy_meV_per_magnetic_atom": 0}]}, "ground_state": {"method": "r²SCAN+U", "program": "dft", "energy_above_hull_meV_per_atom": 9}, "notes_on_the_results": {"notes": ["By their coarse meshes of k-points, the list's energies can be several meV off.", "Spins are opposed in all of the Mn–Mn pairs at 4.40 Å and in none at 6.28 Å. The spins form alternating (001) layers, 2.5 to 5.2 Å apart. The pairs that F bridges at over 140° are Mn–F–Mn at 4.40 Å (180°), all opposed.", "This is the lowest state found from eight collinear starts. The list's distances and energies, per Mn, are from rougher runs with fewer k-points, on the structure relaxed from parallel spins. With the full k-points, and relaxed only where that promised a gain, this state lies 8.4 meV per Mn below parallel spins. Relaxing this order promised next to no gain, so its structure is the one to which the parallel start relaxed. In rougher runs, whose k-points may differ, another magnetic order lies only 2.7 meV per Mn above the one that is given, and has a gap in r²SCAN+U that is about 0.3 eV narrower. The list leaves out further states, from −3.0 up."]}}